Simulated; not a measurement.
{"formula": "Sr2GeO4", "space_group": "Pna2_1", "property": "dielectric response", "method": {"name": "r²SCAN perturbation theory, at 0 K", "program": "dft", "known_error": "In our tests against measurements, in r²SCAN, electronic permittivities of main-group and closed-shell compounds were typically 4% too high (65 crystals), and static ones under 20 were 4% off (85, mostly measured at room temperature)."}, "notes": ["The indices and the reflectance, at normal incidence, hold well below the gap and above the vibrations, and the polarisability is by Clausius and Mossotti's relation. A single permittivity is a mean over directions, and the single index and the reflectance follow from the mean electronic permittivity. The principal indices are listed lowest first, and the birefringence is their spread.", "Tensors have x along a and y in the plane of a and b, and a Born tensor is that of the atom at its site's listed position, with a row for each direction of the field. An element's sites are numbered in the structure's order.", "The listed frequencies are harmonic, at Γ and transverse, with each degenerate set given once. Stability away from Γ wasn't calculated.", "The static permittivity is for a cell that keeps its shape, so it leaves out any part from a piezoelectric strain.", "The remaining notes are on the crystal's structure and ground state.", "The gap in r²SCAN is typically 20 to 30% too narrow, by our tests."], "structure": {"cell": {"a": 14.306, "b": 5.877, "c": 9.936}, "sites": [["Sr", "4a", 0.0442, 0.2237, 0], ["Sr", "4a", 0.1209, 0.203, 0.3672], ["Sr", "4a", 0.1286, 0.728, 0.7721], ["Sr", "4a", 0.2035, 0.7088, 0.142], ["Ge", "4a", 0.0207, 0.2723, 0.6536], ["Ge", "4a", 0.2355, 0.7188, 0.486], ["O", "4a", 0.005, 0.0458, 0.7651], ["O", "4a", 0.0301, 0.4782, 0.2221], ["O", "4a", 0.0433, 0.7865, 0.0051], ["O", "4a", 0.1232, 0.82, 0.5186], ["O", "4a", 0.1364, 0.3313, 0.6134], ["O", "4a", 0.2025, 0.1444, 0.135], ["O", "4a", 0.2038, 0.4652, 0.9305], ["O", "4a", 0.2478, 0.5074, 0.3624]], "relaxed_in": "r²SCAN", "starting_structure": "a calculated one from the Materials Project"}, "values": {"static_permittivity": 12.6, "electronic_permittivity": 3.23, "ionic_permittivity": 9.34, "refractive_index": 1.8, "principal_refractive_indices": [1.789, 1.793, 1.807], "birefringence": 0.018, "reflectance_below_the_gap": 0.081, "electronic_polarisability_Å3_per_formula_unit": 10.6, "static_permittivity_tensor": [[12.2, 0, 0], [0, 13.5, 0], [0, 0, 12.1]], "electronic_permittivity_tensor": [[3.26, 0, 0], [0, 3.21, 0], [0, 0, 3.2]], "born_charges_e": [{"site": "Sr1", "mean": 2.5, "tensor": [[2.76, 0.16, 0.02], [0.07, 2.42, 0.15], [0.07, 0.12, 2.33]]}, {"site": "Sr2", "mean": 2.52, "tensor": [[2.41, 0.01, 0.01], [0.14, 2.45, -0.15], [0.11, -0.01, 2.69]]}, {"site": "Sr3", "mean": 2.5, "tensor": [[2.38, -0.07, 0.01], [-0.04, 2.48, 0.01], [0.14, 0.05, 2.65]]}, {"site": "Sr4", "mean": 2.49, "tensor": [[2.7, 0.2, 0.05], [0.09, 2.45, 0.06], [0.11, -0.04, 2.32]]}, {"site": "Ge1", "mean": 2.91, "tensor": [[2.94, 0.05, -0.06], [0.01, 2.99, 0.03], [-0.07, 0.03, 2.79]]}, {"site": "Ge2", "mean": 2.99, "tensor": [[3.01, 0.09, -0.09], [0.08, 3.11, -0.04], [-0.06, -0.03, 2.85]]}, {"site": "O1", "mean": -1.98, "tensor": [[-1.65, -0.07, 0.12], [-0.12, -2.22, 0.37], [0.04, 0.41, -2.06]]}, {"site": "O2", "mean": -2.01, "tensor": [[-1.9, 0.23, -0.13], [0.26, -2.33, 0.33], [-0.13, 0.34, -1.79]]}, {"site": "O3", "mean": -2.0, "tensor": [[-1.98, -0.04, 0.29], [-0.05, -1.79, 0.17], [0.25, 0.16, -2.24]]}, {"site": "O4", "mean": -1.97, "tensor": [[-2.57, 0.23, 0.13], [0.22, -1.66, 0.14], [0.13, 0.13, -1.68]]}, {"site": "O5", "mean": -1.94, "tensor": [[-2.54, -0.06, 0.18], [-0.11, -1.62, -0.09], [0.2, -0.1, -1.68]]}, {"site": "O6", "mean": -2.02, "tensor": [[-1.99, -0.05, 0.28], [-0.11, -1.83, 0.21], [0.3, 0.18, -2.24]]}, {"site": "O7", "mean": -2.01, "tensor": [[-1.91, 0.29, -0.19], [0.31, -2.3, 0.24], [-0.16, 0.26, -1.82]]}, {"site": "O8", "mean": -1.98, "tensor": [[-1.65, 0, 0.07], [0.07, -2.17, -0.38], [0.03, -0.41, -2.12]]}], "infrared_active_frequencies_cm-1": [55, 56, 60, 64, 67, 68, 76, 79, 83, 89, 93, 94, 95, 99, 100, 111, 111, 113, 116, 120, 122, 128, 129, 131, 132, 138, 141, 142, 143, 146, 147, 152, 153, 153, 154, 156, 161, 162, 164, 165, 171, 171, 177, 178, 181, 183, 184, 187, 187, 189, 194, 197, 199, 201, 203, 204, 207, 212, 213, 214, 215, 216, 220, 226, 227, 227, 237, 247, 250, 295, 297, 306, 308, 313, 315, 325, 335, 335, 337, 340, 347, 352, 356, 357, 363, 369, 371, 379, 380, 385, 395, 397, 397, 398, 407, 413, 418, 423, 428, 668, 668, 678, 692, 699, 703, 704, 706, 707, 714, 723, 730, 738, 745, 758, 759, 764, 768, 769, 777, 779, 780, 785, 806], "permittivity_that_each_adds": [0.38, 0.03, 0.0, 0.03, 0.04, 0.06, 0.42, 0.09, 0.0, 0.0, 0.21, 0.13, 0.02, 0.0, 0.0, 0.03, 0.23, 0.02, 0.17, 0.11, 0.18, 0.01, 0.0, 0.53, 0.06, 0.01, 0.03, 0.03, 0.04, 0.17, 0.03, 0.01, 0.01, 0.76, 0.11, 0.09, 0.0, 0.05, 0.12, 0.06, 0.8, 0.17, 0.05, 0.26, 0.09, 0.06, 0.05, 0.2, 0.0, 0.47, 0.17, 0.21, 0.0, 0.25, 0.06, 0.05, 0.03, 0.03, 0.0, 0.1, 0.0, 0.01, 0.0, 0.0, 0.0, 0.0, 0.03, 0.01, 0.0, 0.02, 0.0, 0.01, 0.01, 0.0, 0.03, 0.0, 0.01, 0.11, 0.04, 0.18, 0.03, 0.38, 0.22, 0.27, 0.02, 0.0, 0.01, 0.01, 0.01, 0.02, 0.0, 0.0, 0.0, 0.01, 0.01, 0.0, 0.0, 0.02, 0.0, 0.02, 0.01, 0.0, 0.11, 0.0, 0.0, 0.02, 0.14, 0.0, 0.06, 0.04, 0.0, 0.02, 0.0, 0.0, 0.01, 0.0, 0.01, 0.0, 0.01, 0.03, 0.01, 0.0, 0.0], "other_optical_frequencies_cm-1": [58, 74, 81, 95, 102, 105, 111, 121, 123, 134, 141, 146, 155, 164, 174, 186, 191, 194, 201, 204, 207, 218, 223, 254, 302, 306, 336, 350, 354, 360, 375, 399, 414, 433, 678, 700, 706, 721, 758, 762, 771, 806], "highest_polar_longitudinal_frequency_cm-1": 819}, "ground_state": {"method": "r²SCAN", "program": "dft", "energy_above_hull_meV_per_atom": 0, "magnetic_order": "none"}, "notes_on_the_results": {"notes": ["Of the 9.34 that the ions add to the mean permittivity, 0.80 comes from the vibration at 171 cm⁻¹ (kinetic energy 39% O, 35% Sr and 25% Ge) and 0.76 from that at 153 cm⁻¹ (56% Sr, 30% O and 14% Ge). The lowest vibration that adds 0.1 or more is at 55 cm⁻¹ (71% Sr and 25% O), and adds 0.38. The polar vibrations' mean frequency, weighted by what each adds and taken over inverse squares, is 130 cm⁻¹.", "The lowest optical vibration's kinetic energy is 71% Sr and 25% O, and the highest one's 86% O and 13% Ge."]}, "run_times": {"this_property": ["r²SCAN DFPT Γ-point phonons, permittivity and Born charges with their ground state (56 atoms, 12 k-points, further k-points of its own for the field's response): 6.8 min on 16 vCPUs (AMD EPYC)."]}}